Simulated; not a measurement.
{"formula": "TmCuS2", "space_group": "Pnma", "property": "infrared spectrum", "method": {"name": "r²SCAN, from the harmonic vibrations at Γ and the Born charges", "program": "our DFT code", "known_error": "In our tests of r²SCAN on 200 measured infrared and Raman lines of 41 crystals, half of the frequencies were within 1.6% and nine in ten within 7%, soft ones worst, but no intensity was compared with a measurement; none of those tests used our PAW files with 4f in the core."}, "notes": ["By symmetry, the optical modes are 8Ag + 4B1g + 8B2g + 4B3g, seen in Raman spectra alone; 7B1u + 3B2u + 7B3u, seen in infrared spectra alone; and 4Au, seen in neither.", "Only a few kinds of bond are examined in naming a mode's motion, so it may also stretch others.", "The lines are at their harmonic, transverse frequencies. Stability away from Γ wasn't calculated. Intensities are areas, averaged over directions and for a mole of the formula as it's written. A relative one has the largest as 100, and is null where symmetry forbids the line. Brackets give the direction of the field that is absorbed. Only the main shares of the kinetic energy are given.", "The remaining notes are on the crystal's structure and ground state.", "Tm is calculated as trivalent, with its 4f electrons held in the core, so their moment and levels are left out. Its PAW file is pslibrary's, regenerated with an added f projector that was set by agreement with VASP.", "Tm's empty 4f level may really lie below the conduction band, and narrow the gap.", "r²SCAN puts Cu's and Ag's filled d levels too high, so such a compound's gap is typically 0.6 to 1.1 eV too narrow, and can close."], "values": {"infrared_active_lines": 17, "strongest_line_cm-1": 194, "its_intensity_km_per_mol": 492, "total_intensity_km_per_mol": 1399, "highest_polar_longitudinal_frequency_cm-1": 373, "lines": [{"frequency_cm-1": 37, "symmetry": "Au", "relative_intensity": null, "raman_active": false, "kinetic_energy": "Tm 52%, Cu 31%, S 16%"}, {"frequency_cm-1": 54, "symmetry": "Ag", "relative_intensity": null, "raman_active": true, "kinetic_energy": "Tm 70%, S 18%"}, {"frequency_cm-1": 63, "symmetry": "B3g", "relative_intensity": null, "raman_active": true, "kinetic_energy": "Tm 86%"}, {"frequency_cm-1": 66, "symmetry": "B3u (∥ a)", "relative_intensity": 0, "raman_active": false, "kinetic_energy": "Cu 45%, Tm 36%, S 19%"}, {"frequency_cm-1": 68, "symmetry": "B2u (∥ b)", "relative_intensity": 0, "raman_active": false, "kinetic_energy": "Cu 75%, Tm 23%"}, {"frequency_cm-1": 68, "symmetry": "B1g", "relative_intensity": null, "raman_active": true, "kinetic_energy": "Tm 85%"}, {"frequency_cm-1": 69, "symmetry": "Au", "relative_intensity": null, "raman_active": false, "kinetic_energy": "Cu 65%, Tm 32%"}, {"frequency_cm-1": 76, "symmetry": "B1u (∥ c)", "relative_intensity": 1, "raman_active": false, "kinetic_energy": "Cu 81%, S 17%"}, {"frequency_cm-1": 78, "symmetry": "B2g", "relative_intensity": null, "raman_active": true, "kinetic_energy": "Cu 76%"}, {"frequency_cm-1": 79, "symmetry": "Ag", "relative_intensity": null, "raman_active": true, "kinetic_energy": "Cu 68%, Tm 24%"}, {"frequency_cm-1": 86, "symmetry": "B1g", "relative_intensity": null, "raman_active": true, "kinetic_energy": "Cu 90%"}, {"frequency_cm-1": 86, "symmetry": "B3g", "relative_intensity": null, "raman_active": true, "kinetic_energy": "Cu 92%"}, {"frequency_cm-1": 88, "symmetry": "B2g", "relative_intensity": null, "raman_active": true, "kinetic_energy": "Cu 46%, Tm 41%"}, {"frequency_cm-1": 90, "symmetry": "B3u (∥ a)", "relative_intensity": 5, "raman_active": false, "kinetic_energy": "Cu 66%, Tm 28%"}, {"frequency_cm-1": 92, "symmetry": "Ag", "relative_intensity": null, "raman_active": true, "kinetic_energy": "Cu 72%, Tm 17%"}, {"frequency_cm-1": 100, "symmetry": "B1u (∥ c)", "relative_intensity": 1, "raman_active": false, "kinetic_energy": "Tm 85%"}, {"frequency_cm-1": 106, "symmetry": "B2g", "relative_intensity": null, "raman_active": true, "kinetic_energy": "Tm 70%, Cu 23%"}, {"frequency_cm-1": 124, "symmetry": "B1u (∥ c)", "relative_intensity": 1, "raman_active": false, "kinetic_energy": "Cu 65%, Tm 31%"}, {"frequency_cm-1": 129, "symmetry": "B2g", "relative_intensity": null, "raman_active": true, "kinetic_energy": "Tm 65%, Cu 31%"}, {"frequency_cm-1": 138, "symmetry": "Ag", "relative_intensity": null, "raman_active": true, "kinetic_energy": "Tm 78%, Cu 16%"}, {"frequency_cm-1": 147, "symmetry": "B3u (∥ a)", "relative_intensity": 2, "raman_active": false, "kinetic_energy": "Tm 59%, Cu 39%"}, {"frequency_cm-1": 194, "symmetry": "B2u (∥ b)", "relative_intensity": 100, "raman_active": false, "kinetic_energy": "S 80%, Tm 17%", "motion": "stretches Cu–S"}, {"frequency_cm-1": 200, "symmetry": "Au", "relative_intensity": null, "raman_active": false, "kinetic_energy": "S 85%", "motion": "stretches Cu–S"}, {"frequency_cm-1": 209, "symmetry": "B3u (∥ a)", "relative_intensity": 53, "raman_active": false, "kinetic_energy": "S 77%, Cu 15%", "motion": "stretches Cu–S"}, {"frequency_cm-1": 217, "symmetry": "Ag", "relative_intensity": null, "raman_active": true, "kinetic_energy": "S 77%, Cu 19%", "motion": "stretches Cu–S"}, {"frequency_cm-1": 221, "symmetry": "B1u (∥ c)", "relative_intensity": 51, "raman_active": false, "kinetic_energy": "S 72%, Cu 17%", "motion": "stretches Cu–S"}, {"frequency_cm-1": 233, "symmetry": "B3g", "relative_intensity": null, "raman_active": true, "kinetic_energy": "S 89%"}, {"frequency_cm-1": 233, "symmetry": "B2g", "relative_intensity": null, "raman_active": true, "kinetic_energy": "S 94%"}, {"frequency_cm-1": 239, "symmetry": "Ag", "relative_intensity": null, "raman_active": true, "kinetic_energy": "S 91%"}, {"frequency_cm-1": 239, "symmetry": "B1g", "relative_intensity": null, "raman_active": true, "kinetic_energy": "S 95%", "motion": "stretches Cu–S"}, {"frequency_cm-1": 242, "symmetry": "B3g", "relative_intensity": null, "raman_active": true, "kinetic_energy": "S 95%", "motion": "stretches Cu–S"}, {"frequency_cm-1": 243, "symmetry": "B1g", "relative_intensity": null, "raman_active": true, "kinetic_energy": "S 91%", "motion": "stretches Cu–S"}, {"frequency_cm-1": 243, "symmetry": "B1u (∥ c)", "relative_intensity": 6, "raman_active": false, "kinetic_energy": "S 94%", "motion": "stretches Cu–S"}, {"frequency_cm-1": 243, "symmetry": "B2u (∥ b)", "relative_intensity": 6, "raman_active": false, "kinetic_energy": "S 96%"}, {"frequency_cm-1": 246, "symmetry": "B3u (∥ a)", "relative_intensity": 7, "raman_active": false, "kinetic_energy": "S 87%", "motion": "stretches Cu–S"}, {"frequency_cm-1": 247, "symmetry": "Au", "relative_intensity": null, "raman_active": false, "kinetic_energy": "S 95%"}, {"frequency_cm-1": 249, "symmetry": "B2g", "relative_intensity": null, "raman_active": true, "kinetic_energy": "S 81%, Cu 17%", "motion": "stretches Cu–S"}, {"frequency_cm-1": 257, "symmetry": "B3u (∥ a)", "relative_intensity": 4, "raman_active": false, "kinetic_energy": "S 90%"}, {"frequency_cm-1": 274, "symmetry": "B1u (∥ c)", "relative_intensity": 13, "raman_active": false, "kinetic_energy": "S 87%", "motion": "stretches Cu–S"}, {"frequency_cm-1": 322, "symmetry": "Ag", "relative_intensity": null, "raman_active": true, "kinetic_energy": "S 97%", "motion": "stretches Cu–S"}, {"frequency_cm-1": 322, "symmetry": "B2g", "relative_intensity": null, "raman_active": true, "kinetic_energy": "S 96%", "motion": "stretches Cu–S"}, {"frequency_cm-1": 329, "symmetry": "Ag", "relative_intensity": null, "raman_active": true, "kinetic_energy": "S 93%"}, {"frequency_cm-1": 332, "symmetry": "B1u (∥ c)", "relative_intensity": 13, "raman_active": false, "kinetic_energy": "S 95%"}, {"frequency_cm-1": 352, "symmetry": "B3u (∥ a)", "relative_intensity": 21, "raman_active": false, "kinetic_energy": "S 97%"}, {"frequency_cm-1": 372, "symmetry": "B2g", "relative_intensity": null, "raman_active": true, "kinetic_energy": "S 92%"}]}, "structure": {"cell": {"a": 13.209, "b": 3.896, "c": 6.201}, "sites": [["Tm", "4c", 0.1341, 0.25, -0.0004], ["Cu", "4c", 0.455, 0.25, 0.1201], ["S", "4c", 0.2948, 0.25, 0.2607], ["S", "4c", 0.4601, 0.25, 0.7425]], "relaxed_in": "r²SCAN", "starting_structure": "a measured one from the Crystallography Open Database"}, "ground_state": {"method": "r²SCAN", "program": "our DFT code", "energy_above_hull_meV_per_atom": 0, "magnetic_order_without_4f_moments": "none"}, "notes_on_the_results": {"notes": ["The Born charges, as means over directions and each element's atoms, are 4.10 for Tm, 0.62 for Cu and −2.36 for S. A line's dipole needn't follow from the mean Born charges, since their principal values run from −3.41 to −1.36 for S."]}, "run_times": {"this_property": ["Our DFT code, r²SCAN DFPT Γ-point phonons, permittivity and Born charges with their ground state (16 atoms, 48 k-points, 384-point k-mesh for the field's response in a reduced basis): 14 min on 16 vCPUs (Intel Xeon)."]}}